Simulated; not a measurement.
{"formula": "YAuSnTe3", "space_group": "P2_1/m", "property": "Bader charges", "method": {"name": "r²SCAN+rVV10, with Bader's analysis of the density", "program": "our DFT code", "known_error": "In our tests on over 100 crystals, our DFT code's and VASP's mean charges of an element differed by 0.01 e in the median, and by about 0.3 e at most, in perchlorates, where our DFT code's match a calculation with all the electrons."}, "notes": ["Sites are numbered by element in the order of the structure's list, and are given only where an element's atoms differ by 0.05 e or more.", "A Bader charge is not an oxidation state: in a salt it's usually smaller, and in an alloy it also counts how the atoms share the space.", "Our own script averages the atoms' charges, and gives any maximum of the density on a bond between two like atoms of a non-metal or metalloid to those atoms.", "The values leave out spin–orbit coupling.", "The remaining notes are on the crystal's structure and ground state.", "Without spin–orbit coupling, a narrow gap in r²SCAN+rVV10 of a compound of Sb, Te, Hg or Tl can be too wide as well as too narrow."], "structure": {"cell": {"a": 8.241, "b": 4.299, "c": 10.597, "beta": 107.06}, "sites": [["Y", "2e", 0.2138, 0.25, 0.178], ["Au", "2e", 0.6172, 0.25, 0.5998], ["Sn", "2e", 0.8076, 0.25, 0.2974], ["Te", "2e", 0.0759, 0.25, 0.8714], ["Te", "2e", 0.2034, 0.25, 0.4684], ["Te", "2e", 0.5314, 0.25, 0.8285]], "relaxed_in": "r²SCAN+rVV10", "starting_structure": "a calculated one from the Open Quantum Materials Database"}, "values": {"mean_charges_e": {"Y": 1.83, "Au": -0.38, "Sn": 0.78, "Te": -0.74}, "charges_of_unlike_sites_e": {"Te1": -1.05, "Te2": -0.47, "Te3": -0.71}, "mean_basin_volumes_Å3": {"Y": 15.8, "Au": 25.1, "Sn": 25.8, "Te": 37.5}}, "ground_state": {"method": "r²SCAN+rVV10", "program": "our DFT code", "energy_above_hull_meV_per_atom": 74, "magnetic_order": "none"}, "run_times": {"this_property": ["Our DFT code, r²SCAN+rVV10 single point with Bader charges (12 atoms, 120 k-points): 13 s on 16 vCPUs (AMD EPYC)."]}}